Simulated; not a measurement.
{"formula": "SrIrGe", "space_group": "P2_13", "property": "orbital make-up of the electronic states", "method": {"name": "r²SCAN, with Löwdin's projections of the states", "program": "our DFT code", "known_error": "In our tests on 61 crystals, our DFT code and VASP agreed within 0.05 eV on a centre and 1 point on a share nine times in ten, but another choice of orbitals often changes a share by 10 to 60% of itself, and typically moves a centre by 0.1 eV, or by 0.3 for an early metal's d and 0.7 for a metal's p."}, "notes": ["Our DFT code projects the states on free atoms' orbitals, made orthogonal by Löwdin's method, and our own script averages over energy, so counts and shares are approximate.", "A shell's centre is the mean energy of the middle 80% of its filled states, over all its element's atoms, and its marks are the means around their 10% and 90% points. Its count includes its share of the bonds, so a formally empty shell has one too.", "Energies are from the Fermi level, and states are counted down to −12 eV, or −17 for Ge 4s and Ge 4p. A shell may have gaps between its marks, so its centre is a mean and needn't be a level. Weight in a distant band can pull a mark far out, and the centre too.", "Densities of states are of both spins, and are converged to about 5%, except beside narrow peaks and in dips. Those at the Fermi level are averaged over about 0.1 eV, so beside a steep edge they take in its tail.", "The rest of the states lies in shells that aren't named, such as most elements' outer s, or in no orbital, as between the atoms. Most metals' empty p shells aren't projected on, so their neighbours' counts and shares take in part of that weight.", "The empty d shell of Sr is projected on for the shares, and not for the counts.", "The d shell of Sr is wide enough to take in part of the neighbours' states, so its weight at the Fermi level can be too high.", "These states are calculated without spin–orbit coupling, which would split Ir 5d."], "caution": "The crystal's structure or ground state is in some doubt; see the notes after the results.", "values": {"filled_shells": {"Ir 5d": {"electrons_per_atom": 8.4, "centre_eV": -2.35, "lower_mark_eV": -4.1, "upper_mark_eV": -1.1}, "Ge 4s": {"electrons_per_atom": 1.6, "centre_eV": -8.94, "lower_mark_eV": -9.8, "upper_mark_eV": -4.5}, "Ge 4p": {"electrons_per_atom": 3.1, "centre_eV": -3.14, "lower_mark_eV": -4.7, "upper_mark_eV": -0.6}}, "states_at_the_fermi_level_per_eV_per_atom": 0.71, "mean_states_per_eV_per_atom_in_ranges_from_the_fermi_level": {"−1.5 to 0 eV": 0.65, "−0.3 to 0 eV": 0.47, "0 to 0.3 eV": 0.67, "0 to 1.5 eV": 0.39}, "shares_at_the_fermi_level_percent": {"Ir 5d": 32, "Ge 4p": 32, "Sr 4d": 23, "Ge 4s": 2, "the rest": 11}, "states_at_the_fermi_level_per_eV_per_atom_of_its_element": {"Sr 4d": 0.48, "Ir 5d": 0.69, "Ge 4s": 0.048, "Ge 4p": 0.67}}, "structure": {"cell": {"a": 6.601}, "sites": [["Sr", "4a", 0.106, 0.106, 0.106], ["Ir", "4a", 0.8337, 0.8337, 0.8337], ["Ge", "4a", 0.4067, 0.4067, 0.4067]], "relaxed_in": "r²SCAN", "starting_structure": "a calculated one from the Alexandria database"}, "ground_state": {"method": "r²SCAN", "program": "our DFT code", "energy_above_hull_meV_per_atom": 23, "magnetic_order": "none"}, "notes_on_the_results": {"notes": ["Within 1.5 eV of the Fermi level the density of states, per eV and atom and averaged over about 0.1 eV, is highest (1.52) at −1.40 eV. It stays above half of that from −1.53 to −1.27 eV, which reaches beyond those 1.5 eV. Within 1.5 eV of the Fermi level it is lowest (0.17) at +1.00 eV.", "The remaining notes are on the crystal's structure and ground state.", "Another structure of this formula, one from Alexandria in space group P4/nmm, lies 11 meV per atom below the crystal."]}, "run_times": {"this_property": ["Our DFT code, r²SCAN single point with density of states, 2 runs (12 atoms, 6×6×6 k-mesh, 10×10×10 k-mesh for the density of states): 41 to 60 s each on 16 vCPUs (Intel Xeon).", "Of these, the runs added for the analysis of the shells (methods run: r²SCAN) used 16 vCPU-minutes.", "Of these, the runs added for the analysis of the Fermi level (methods run: r²SCAN) used 11 vCPU-minutes.", "A calculation may also rest on runs that weren't added for it."]}}